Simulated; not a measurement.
{"formula": "Ag4GeTe3", "space_group": "Cc", "property": "spin–orbit splittings at the band edges", "method": {"name": "r²SCAN with spin–orbit coupling", "program": "dft", "known_error": "In our tests on 11 semiconductors with no atom heavier than tellurium, r²SCAN's split-off energies were typically 5% under the measured ones (in Carrier and Wei, arXiv:cond-mat/0403409), while its gaps are usually too narrow, and its spin splittings have had only one test against measurement (Sakano et al., arXiv:1205.3005)."}, "notes": ["The bands, and so the gap, were made self-consistent with spin–orbit coupling, with no atom moved.", "Coordinates of k are in the reciprocal axes of the conventional cell.", "The remaining notes are on the crystal's structure and ground state.", "r²SCAN+rVV10 puts Cu's and Ag's filled d levels too high, so such a compound's gap is typically 0.6 to 1.1 eV too narrow, and can close."], "caution": "Some of these results are doubtful; see the notes after them.", "values": {"r²SCAN_gap_without_the_coupling_eV": 0.32, "r²SCAN_gap_with_the_coupling_eV": 0.26, "valence_top_at": "near k = (0, 0.03, 0)", "conduction_bottom_at": "near k = (1, 0, −0.04)", "valence_spin_splitting_meV": 12, "valence_spin_splitting_coefficient_α_eV_Å": 0.25, "conduction_spin_splitting_meV": 25, "conduction_spin_splitting_coefficient_α_eV_Å": 0.44}, "structure": {"cell": {"a": 12.791, "b": 7.196, "c": 8.959, "beta": 93.87}, "sites": [["Ag", "4a", 0, 0.1418, 0], ["Ag", "4a", -0.0002, 0.3263, 0.4339], ["Ag", "4a", 0.1186, 0.3488, 0.7925], ["Ag", "4a", 0.4102, 0.3475, 0.185], ["Ge", "4a", 0.2928, 0.2224, 0.4014], ["Te", "4a", 0.1002, 0.0463, 0.284], ["Te", "4a", 0.2215, 0.5061, 0.5564], ["Te", "4a", 0.3996, 0.0512, 0.6273]], "relaxed_in": "r²SCAN+rVV10", "starting_structure": "a calculated one from the Alexandria database"}, "ground_state": {"method": "r²SCAN+rVV10", "program": "dft", "energy_above_hull_meV_per_atom": 88, "magnetic_order": "none"}, "notes_on_the_results": {"notes": ["r²SCAN's gap with the coupling, 0.26 eV, is well under HSE06's with spin–orbit coupling, 0.47, which can make the spin splittings many times too large.", "Without the coupling, neither edge is a threefold level that lies clear of the other bands, so no split-off energy is given.", "Spins at the valence edge: the band's two branches lie 12 meV apart. The edge lies 0.024 Å⁻¹ from Γ, where time reversal makes them meet, and 1.9 meV higher than the band there. Near Γ they part by 2αk, with a linear coefficient α of 0.25 eV Å along [0 1 0], 0.20 along [2 0 1], and next to nothing at right angles to both. The spins circle round the point at right angles to k, in Rashba's pattern. Their component along any one axis makes up at most 60% of their squared length, with each direction of k weighted by its splitting squared. Rashba's pattern makes up 98% of the spins' squared length, with the same weights.", "Spins at the conduction edge: the band's two branches lie 25 meV apart. The edge lies 0.029 Å⁻¹ from the zone-boundary point k = (1, 0, 0), where time reversal makes them meet, and 5.8 meV lower than the band there. Near that point they part by 2αk, with a linear coefficient α of 0.44 eV Å roughly along [0 0 1], 0.33 along [0 1 0], and next to nothing at right angles to both. The spins circle round the point at right angles to k, in Rashba's pattern. Their component along any one axis makes up at most 54% of their squared length, with each direction of k weighted by its splitting squared. Rashba's pattern makes up 93% of the spins' squared length, with the same weights.", "The remaining notes are on the crystal's structure and ground state.", "The ground state's band edges weren't searched for again with spin–orbit coupling, so its gap with that may be too wide."]}, "run_times": {"this_property": ["r²SCAN single point (16 atoms, 30 k-points): 19 s on 4 vCPUs (AMD EPYC).", "r²SCAN single point (16 atoms, 120 k-points): 18 s on 16 vCPUs (AMD EPYC).", "r²SCAN single point with band energies, 4 runs (16 atoms, 64 k-points): from 15 s (bands at 17 k-points) to 32 s (bands at 86 k-points) on 16 vCPUs (AMD EPYC), summing to 81 s.", "r²SCAN+SOC single point with band energies (16 atoms, 36 k-points, with a search for the band edges over many further k-points): 2.1 min on 16 vCPUs (AMD EPYC).", "Together these used 61 vCPU-minutes."]}}